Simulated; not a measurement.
{"formula": "CrGeSe3", "space_group": "R-3", "property": "electric field gradients and quadrupole couplings", "method": {"name": "r²SCAN+rVV10", "program": "dft", "known_error": "In our tests on 74 crystals, none a known magnet or with a U, 83 quadrupole couplings lay typically 10% from the measured ones, but small ones can be far off, and in four salts with nearly degenerate d orbitals Fe's Mössbauer splittings were mostly 1.6 to 3 times too large."}, "notes": ["The gradients are for atoms at rest. Vzz is the tensor's principal value of largest size. A coupling is the size of eQVzz/h, for the isotope's tabulated quadrupole moment Q (Stone, IAEA, INDC(NDS)-0833, 2021).", "The gradients are those of the magnetic state, whose order, uneven filling of the orbitals or slight distortion can give a site a gradient or an asymmetry that the structure's symmetry forbids. Where it makes a site's atoms differ, the largest is given. An NQR line leaves out the hyperfine field of that order, which would split it.", "The remaining notes are on the crystal's structure and ground state.", "Without a U, the gap in r²SCAN+rVV10 of a compound with moments on an open d shell can be several times too narrow.", "r²SCAN+rVV10 can choose the wrong magnetic order, or give one to a crystal that really has none."], "structure": {"cell": {"a": 6.327, "c": 19.471}, "sites": [["Cr", "6c", 0, 0, 0.1661], ["Ge", "6c", 0, 0, 0.4401], ["Se", "18f", 0.0022, 0.3693, 0.4169]], "relaxed_in": "r²SCAN+rVV10", "starting_structure": "a guess, made by putting other elements into another crystal's structure, and relaxing or resizing it with learned potentials"}, "values": {"sites": {"Cr": {"Vzz_1e21_V_per_m2": -0.4, "asymmetry": 0.0, "Vzz_axis": "along c", "isotope": "53Cr", "quadrupole_coupling_size_MHz": 1.47, "highest_NQR_line_MHz": 0.733}, "Ge": {"Vzz_1e21_V_per_m2": -7.7, "asymmetry": 0.0, "isotope": "73Ge", "quadrupole_coupling_size_MHz": 36.5, "highest_NQR_line_MHz": 6.09}, "Se": {"Vzz_1e21_V_per_m2": 26.6, "asymmetry": 0.23}}}, "ground_state": {"method": "r²SCAN+rVV10", "program": "dft", "energy_above_hull_meV_per_atom": 0, "magnetic_order": "ferromagnetic"}, "notes_on_the_results": {"notes": ["By Löwdin's projections, Cr's d orbitals hold 4.71 electrons, and dxy + dx²−y² − (dxz + dyz)/2 − dz² is +0.02, with z along the axis of Vzz. These counts move charge from anions to cations, so they compare only between sites with like neighbours, and to about 0.03 electron. A positive imbalance makes Vzz more positive, but uneven p orbitals, which aren't counted, often outweigh it."]}, "run_times": {"this_property": ["r²SCAN+rVV10 single point with electric field gradients (10 atoms, 256 k-points, spin-polarised): 20 s on 16 vCPUs (AMD EPYC).", "r²SCAN+rVV10 single point (10 atoms, 256 k-points, spin-polarised): 30 s on 16 vCPUs (AMD EPYC).", "Together these used 13 vCPU-minutes."]}}